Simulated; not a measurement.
{"formula": "PtBiSb", "space_group": "P2_13", "property": "plasma frequency and Fermi velocity", "method": {"name": "r²SCAN", "program": "The DFT code and BoltzTraP2 26.3.1", "known_error": "In our tests on 28 metals, its plasma frequencies missed the measured ones by 13% in the median and were mostly too high, most of all in the magnets Fe and FeSn, at 1.7 and 2.6 times the measured."}, "notes": ["BoltzTraP2 interpolated the bands from 295 irreducible k-points. The sums over the Fermi surface are at 300 K, without spin–orbit coupling. The plasma frequency is Drude's, unscreened. All electrons are taken to have one mean free path λ, which isn't calculated. Correlations that make electrons heavier are left out."], "structure": {"cell": {"a": 6.638}, "sites": [["Pt", "4a", 0.2597, 0.2597, 0.2597], ["Bi", "4a", 0.6224, 0.6224, 0.6224], ["Sb", "4a", 0.8759, 0.8759, 0.8759]], "relaxed_in": "r²SCAN", "starting_structure": "a calculated one from the Materials Project"}, "values": {"plasma_frequency_eV": 2.22, "rms_fermi_velocity_1e5_m_per_s": 4.96, "resistivity_times_mean_free_path_1e-16_ohm_m2": 56.6}, "ground_state": {"method": "r²SCAN", "program": "dft", "energy_above_hull_meV_per_atom": 12, "magnetic_order": "none"}, "notes_on_the_results": {"notes": ["On their own k-mesh, these sums have 0.19 states per eV and atom at the Fermi level."]}, "run_times": {"this_property": ["r²SCAN single point with band energies (12 atoms, 250 k-points, bands at 22 k-points): 27 s on 4 vCPUs (AMD EPYC).", "r²SCAN single point with band energies, 6 runs (12 atoms, 250 k-points): from 13 s (bands at 48 k-points) to 53 s (bands at 320 k-points) on 16 vCPUs (AMD EPYC), summing to 3.6 min.", "BoltzTraP2, band interpolation and Boltzmann transport, 4 runs (12 atoms, 7 bands): from 3 s (48 irreducible k-points) to 4 s (295 irreducible k-points) on 4 vCPUs (AMD EPYC), summing to 14 s.", "Together these used 60 vCPU-minutes."]}}